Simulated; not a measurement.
{"formula": "TaRhZn", "space_group": "P6_3/mmc", "property": "optical response and colour of a metal", "method": {"name": "r²SCAN", "program": "dft", "known_error": "In our tests on 21 metals, its reflectance near 633 nm missed the measured one by 4 percentage points in the median, but by 19 to 28 in copper, TiN and AuAl₂, and in an earlier test by 38 in VN."}, "notes": ["The spectrum is that of independent particles, without local fields or spin–orbit coupling. The free electrons' damping isn't calculated, but taken as 0.1 eV. The transitions between bands are smeared by 0.1 eV, and their lifetimes, which would smooth peaks and dips, are left out.", "A reflectance is a flat surface's at normal incidence, and the colour is that of its mirror reflection in daylight. They and ε are means over polarisations. The film is free-standing and has that mean ε, and the sunlight is AM1.5G. The sphere is far smaller than the wavelength, and a value for a range is a mean over photon energy. The dip is the lowest clear local minimum from 390 to 750 nm, and its place is only rough.", "The lowest plasmon is taken as the first energy at which ε₁ rises through zero with an ε₂ under 2, or under 5 if that zero is sharp. The strongest peak of energy loss can lie far higher. Over 8 eV ε₁ often grazes zero, so the plasmon can be many eV wide, and another zero could have counted. Its energy hasn't been tested against measurement."], "structure": {"cell": {"a": 4.387, "c": 5.329}, "sites": [["Ta", "2a", 0, 0, 0], ["Rh", "2c", "1/3", "2/3", 0.25], ["Zn", "2d", "1/3", "2/3", 0.75]], "relaxed_in": "r²SCAN", "starting_structure": "a calculated one from the Alexandria database"}, "values": {"unscreened_plasma_energy_of_free_electrons_eV": 5.82, "least_unscreened_plasma_energy_over_polarisations_eV": 5.09, "polarisation_of_plasmon_and_onset": "along c", "lowest_plasmon_eV": 17.63, "interband_onset_eV": null, "reflectance_percent": {"450 nm": 58, "550 nm": 59, "633 nm": 56, "650 nm": 56}, "permittivity_at_633_nm": {"ε1": -0.73, "ε2": 23}, "dip_in_reflectance": {"wavelength_nm": 630, "reflectance_percent": 56}, "interband_ε2": {"0.5 eV": 31, "0.75 eV": 31, "1 eV": 28, "1.25 eV": 31, "1.5 eV": 32, "2 eV": 22, "3 eV": 19, "5 eV": 9.5}, "plasmonic_quality_−ε1/ε2_at_633_nm": 0.03, "colour_CIELAB": {"L*": 81, "a*": -2, "b*": 0, "C*": 2}, "sunlight_absorbed_by_an_opaque_piece_percent": 38, "daylight_through_a_10_nm_film_percent": 18, "width_of_hyperbolic_range_eV": 0.0, "absorption_of_a_small_sphere_in_water_um2_per_um3": {"400 to 700 nm": 11, "700 to 1350 nm": 4.8}, "mean_interband_ε2_from_800_to_2500_nm": 31}, "ground_state": {"method": "r²SCAN", "program": "dft", "energy_above_hull_meV_per_atom": 89, "magnetic_order": "none"}, "notes_on_the_results": {"notes": ["The free electrons' plasma energy is 5.82 eV (5.1 across c and 7.0 along c). The plasmon is given for light polarised along c, where the crystal conducts best. That polarisation's ε₁ first rises through zero at 1.35 eV, but with an ε₂ of 40 that is too damped to count as a plasmon. The lowest zero that is sharp, or has little loss, is the plasmon at 17.63 eV.", "Up to 8 eV, the mean ε₂ of the transitions between bands has a local peak of 10 at 5.2 eV. For light polarised along c, the ε₂ of the transitions between bands is already over 1 at 0.3 eV, the lowest energy that is looked at, so no onset is given. A clear window, in which it stays under 1 just above the plasmon, is looked for only where the plasmon lies under 5 eV.", "At 633 nm, by axis, ε is 8.2 + 19i across c and −19 + 31i along c. Depending on the polarisation, it reflects 48% across c and 72% along c, a contrast of 25 points by the unrounded values.", "Between 0.5 and 5 eV, a small sphere of it in water absorbs with its most prominent peak at 4.48 eV, where its cross-section for each volume is 60 μm² per μm³ and ε is −0.91 + 6.0i for the polarisation that absorbs most. The sphere's plasmon needs ε₁ near −3.5 and a small ε₂.", "From 1.53 eV to 2.60 eV, ε₁ is negative for one polarisation and positive for another, and that is the widest of several such stretches. But to count as hyperbolic it has to be larger in size than ε₂ in both, and no such range is 0.05 eV wide. Within that stretch it comes nearest at 2.04 eV, where ε is 10 + 20i across c and −17 + 28i along c."]}, "run_times": {"this_property": ["r²SCAN single point with independent-particle optics (6 atoms, 800 k-points, 91 bands, k·p interpolation between the k-points): 83 s on 4 vCPUs (Intel Xeon)."]}}